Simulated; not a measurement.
{"material": "amorphous SiO₂/largely crystalline HfO₂ with an oxide layer of 50% Rb and 50% Sr, at 10.9×10¹⁴ cations/cm²", "family": "thinner and thicker dipole layers between amorphous silica and largely crystalline hafnia", "design": {"dopant": "Rb", "codopant": "Sr", "share": 50, "cations": 12}, "added_cations_1e14_per_cm2": {"Rb": 5.44, "Sr": 5.44}, "method": "Learned potentials made this structure. NEP89 quenched the two films, and PET-MAD relaxed them, and then, with every mass set to 25 u, melted the middle of the stack at 5000 K, held it at 3200 K for 4.5 ps, cooled it to 1400 K in 9 ps and then to 100 K, and relaxed it. r²SCAN at 500 eV (PAW, Γ point, dipole correction) then relaxed it for up to 12 steps, towards 0.12 eV/Å. Atoms tagged 0 stayed where the potentials put them, and those tagged 2 moved as one body. The undoped stacks' and crystalline oxides' values were calculated beforehand in the DFT code, with the same PAW files. A threshold shift is the vacuum step of a blank, which is the same stack with a layer of HfO₂, less this stack's. The blank's layer has as many cations as this one. What HSE06 adds to the blank is taken from a blank with eight. No cell was tested for whether bonds still join the silica to the hafnia.", "check_against_measurements": "At this dose the method failed its check. With La, Al and Y, mean shifts from the blank were 0.37 V off, where predicting no shift gives 0.29, though the three came out in the measured order. From the stack with no layer, which wasn't the check's zero, they were 0.20 V off. The measured values were interpolated or scaled from other doses, and the other elements and quantities are unchecked at this one. No measured shift was compared for Rb. Measured with Sr alone, in other stacks: the most negative of five caps of unknown dose (Kirsch et al., Applied Physics Letters, 2008), whose shifts were 0.25 to 0.6 V in size (Sivasubramani et al., VLSI Symposium 2007).", "limits": "There is no silicon channel, gate metal or fixed charge, and the layer was put at the interface by hand. The potentials have no explicit long-range electrostatics. PET-MAD's energies favour large dipoles more than r²SCAN's do, so it probably exaggerates differences between layers. The slab's free faces can set its gap. The melt's height is fixed by an assumed volume for each oxide, which the added thickness mostly repeats.", "note": "This is one small glass. Its step scatters from glass to glass by 0.6 to 1.2 V, depending on the layer, so only the mean of many is a prediction. A state's shares are as the DFT code divides it among the atoms, and another division would give other shares.", "zero_of_the_shifts": "The blank only adds HfO₂ to HfO₂, which should shift nothing, yet its vacuum step lies 0.41 ± 0.05 V from that of the stack with no layer, for an unknown cause. So the zero of these shifts is unsure by about that much, and those from the blank were mostly more negative than the measured ones.", "threshold_shift_of_all_cells_V": {"mean": -2.36, "standard_error": 0.113, "cells": 120, "mean_from_the_stack_with_no_layer": -1.944}, "r2SCAN": {"vacuum_step_hafnia_less_silica_eV": 0.737, "slab_gap_eV": 3.0, "highest_filled_state_shares": {"O": 0.95, "Si": 0.0, "Hf": 0.04, "Sr": 0.01, "Rb": 0.0}, "lowest_empty_state_shares": {"O": 0.6, "Si": 0.15, "Hf": 0.01, "Sr": 0.14, "Rb": 0.11}, "threshold_shift_V": -2.987, "largest_force_left_eV_per_angstrom": 0.09, "dopants": {"Rb": {"effective_coordination_number": 5.74, "oxygen_bond_angstrom": 2.883, "share_of_its_oxygens_on_Si": 0.5, "share_of_its_oxygens_on_Hf": 0.53}, "Sr": {"effective_coordination_number": 4.68, "oxygen_bond_angstrom": 2.5, "share_of_its_oxygens_on_Si": 0.48, "share_of_its_oxygens_on_Hf": 0.52}}, "Si_O_Si_bridges": 42, "oxygens_on_one_Si": 11, "O_O_bonds": 0}, "structure_from_the_learned_potentials": {"cell_angstrom": [10.5, 10.5, 30.0], "elements": "O O O O O Si Si Si Si O Si Si O O O O O O O O Si Si O O Si Si O O O O Si O O Si Si O O Si O O Si Si Si Si O Si O O O O O O Si Si O O O Si O O O O O Si O O O O O Si O O Hf O Hf Hf Hf Hf O O O O O O O O O O O Hf O O O O O O O O O O O O O O Hf Hf Hf O O O O O Hf Hf Hf O O O O O Hf Hf Hf Hf Hf Hf O Hf O Hf Hf O O O O O Hf Hf O O Hf O O O Sr O Sr O Sr O O O O Rb O Rb O Rb Sr Rb Rb Sr Rb O Sr", "tags": "011010011110010011100101011000111100001111111011100001110000000000111001221111211121211221222121121212211212212121211212122122221122111121222112111111111111111111111", "positions_angstrom": [[1.5, 6.109, 8.367], [7.793, 1.331, 11.936], [1.854, 7.846, 11.406], [9.453, 1.032, 5.04], [0.292, 5.626, 11.867], [4.208, 8.184, 6.045], [9.647, 2.476, 5.835], [1.551, 6.589, 12.384], [1.952, 9.074, 10.392], [3.508, 9.557, 10.26], [7.532, 4.354, 9.342], [3.072, 6.487, 8.234], [7.533, 4.379, 7.736], [0.442, 2.166, 11.533], [8.498, 3.562, 5.422], [2.8, 2.696, 7.359], [1.909, 1.398, 9.479], [7.185, 9.626, 16.013], [5.443, 5.527, 11.912], [9.347, 2.106, 7.398], [7.524, 4.675, 6.15], [8.818, 9.892, 15.991], [7.769, 8.031, 7.479], [4.267, 4.239, 14.022], [6.704, 9.218, 7.509], [0.405, 7.278, 8.622], [6.923, 4.658, 14.083], [3.265, 4.152, 5.275], [8.193, 6.123, 5.766], [9.105, 8.671, 5.239], [9.537, 5.757, 10.85], [6.773, 5.752, 9.792], [9.617, 0.678, 9.509], [6.534, 1.994, 11.241], [9.963, 10.041, 5.552], [0.976, 9.902, 5.032], [5.645, 8.907, 6.324], [2.952, 1.328, 8.224], [5.552, 0.712, 10.816], [5.743, 2.853, 12.403], [6.742, 6.481, 11.262], [3.882, 5.287, 10.917], [0.535, 1.128, 10.36], [5.635, 4.276, 13.244], [9.877, 7.005, 9.859], [2.338, 2.895, 5.803], [0.953, 10.165, 11.1], [3.724, 6.447, 9.769], [6.517, 7.988, 11.64], [3.351, 7.867, 7.398], [0.69, 3.065, 5.67], [9.98, 10.101, 7.174], [4.397, 5.188, 5.913], [4.881, 10.261, 9.678], [5.912, 9.22, 8.967], [3.794, 3.781, 10.58], [5.934, 4.643, 5.71], [2.359, 10.478, 5.647], [3.961, 5.355, 7.482], [3.424, 9.337, 5.225], [2.252, 0.192, 7.279], [2.692, 1.472, 5.053], [4.458, 0.77, 8.488], [8.807, 7.499, 6.372], [10.143, 7.243, 7.235], [4.354, 6.725, 5.298], [1.249, 8.612, 9.005], [9.064, 4.492, 9.958], [6.88, 3.008, 9.982], [9.003, 0.622, 7.955], [7.481, 0.161, 7.526], [2.861, 5.652, 12.154], [3.92, 4.97, 24.539], [5.07, 3.219, 24.964], [8.006, 8.603, 20.721], [5.235, 3.183, 19.345], [6.12, 8.453, 17.315], [10.186, 9.984, 18.573], [10.32, 3.229, 24.968], [0.923, 6.73, 17.06], [4.854, 10.057, 17.796], [1.362, 3.236, 21.285], [2.628, 3.227, 24.915], [9.116, 4.941, 16.726], [5.391, 4.97, 23.15], [9.444, 5.475, 19.454], [9.457, 8.182, 19.415], [5.39, 8.472, 23.147], [10.317, 10.228, 24.963], [5.208, 10.35, 19.73], [7.875, 10.226, 24.913], [7.917, 8.476, 22.956], [5.391, 1.473, 23.145], [9.056, 3.022, 20.448], [2.625, 10.224, 24.91], [9.624, 8.741, 16.864], [1.282, 6.684, 21.363], [2.669, 1.479, 22.955], [1.32, 10.218, 21.3], [2.668, 8.477, 22.951], [2.702, 6.856, 19.32], [5.067, 10.222, 24.96], [5.065, 6.72, 24.962], [4.885, 3.15, 17.436], [2.484, 7.813, 17.467], [1.256, 10.228, 23.437], [1.978, 1.494, 20.603], [7.918, 4.974, 22.958], [10.316, 6.725, 24.964], [1.526, 9.1, 18.796], [7.873, 6.729, 24.913], [3.812, 1.44, 19.79], [6.509, 3.223, 23.438], [7.842, 1.558, 20.868], [1.259, 3.229, 23.439], [7.412, 6.746, 21.222], [4.534, 7.293, 16.882], [7.92, 1.478, 22.957], [6.677, 10.206, 21.338], [7.877, 3.226, 24.915], [8.016, 4.808, 20.673], [3.918, 8.472, 24.536], [9.168, 8.475, 24.541], [9.502, 6.591, 17.786], [6.505, 6.722, 23.439], [9.171, 4.975, 24.542], [2.624, 6.727, 24.906], [3.923, 1.472, 24.539], [0.927, 1.181, 18.91], [2.007, 4.968, 20.218], [6.506, 10.224, 23.438], [0.14, 8.477, 23.151], [3.838, 4.276, 20.212], [1.505, 4.12, 18.601], [6.5, 1.484, 19.363], [6.695, 4.615, 19.156], [9.172, 1.478, 24.542], [2.118, 8.385, 20.677], [0.141, 1.481, 23.152], [2.669, 4.972, 22.953], [1.254, 6.726, 23.435], [9.01, 0.039, 20.141], [6.599, 3.228, 21.343], [0.139, 4.976, 23.149], [2.736, 2.715, 12.595], [2.447, 9.289, 16.176], [6.595, 4.899, 16.663], [9.307, 0.65, 16.973], [8.35, 9.635, 12.008], [8.274, 6.135, 11.828], [1.371, 7.154, 13.836], [3.927, 9.122, 20.554], [7.518, 7.042, 17.244], [9.311, 2.823, 13.623], [6.566, 8.725, 19.277], [5.614, 1.405, 15.191], [2.45, 1.407, 14.645], [2.546, 4.526, 16.136], [1.3, 9.848, 14.255], [4.341, 7.489, 14.008], [9.197, 6.61, 14.486], [9.927, 3.172, 18.209], [4.979, 6.602, 20.495], [9.282, 9.952, 14.425], [2.891, 0.979, 17.104]]}, "structure_after_r2SCAN": {"cell_angstrom": [10.5, 10.5, 30.0], "elements": "O O O O O Si Si Si Si O Si Si O O O O O O O O Si Si O O Si Si O O O O Si O O Si Si O O Si O O Si Si Si Si O Si O O O O O O Si Si O O O Si O O O O O Si O O O O O Si O O Hf O Hf Hf Hf Hf O O O O O O O O O O O Hf O O O O O O O O O O O O O O Hf Hf Hf O O O O O Hf Hf Hf O O O O O Hf Hf Hf Hf Hf Hf O Hf O Hf Hf O O O O O Hf Hf O O Hf O O O Sr O Sr O Sr O O O O Rb O Rb O Rb Sr Rb Rb Sr Rb O Sr", "tags": "011010011110010011100101011000111100001111111011100001110000000000111001221111211121211221222121121212211212212121211212122122221122111121222112111111111111111111111", "positions_angstrom": [[1.5, 6.109, 8.367], [7.742, 1.378, 11.923], [1.798, 7.806, 11.386], [9.453, 1.032, 5.04], [0.124, 5.636, 11.822], [4.208, 8.184, 6.045], [9.647, 2.476, 5.835], [1.448, 6.507, 12.319], [1.921, 9.048, 10.386], [3.48, 9.516, 10.229], [7.423, 4.321, 9.332], [3.072, 6.487, 8.234], [7.533, 4.379, 7.736], [0.378, 2.188, 11.469], [8.498, 3.562, 5.422], [2.8, 2.696, 7.359], [1.892, 1.378, 9.459], [6.856, 9.214, 15.53], [5.288, 5.416, 11.797], [9.347, 2.106, 7.398], [7.524, 4.675, 6.15], [8.469, 9.569, 15.637], [7.769, 8.031, 7.479], [4.256, 4.164, 13.975], [6.704, 9.218, 7.509], [0.396, 7.268, 8.621], [6.932, 4.489, 13.746], [3.265, 4.152, 5.275], [8.193, 6.123, 5.766], [9.105, 8.671, 5.239], [9.385, 5.806, 10.811], [6.614, 5.701, 9.713], [9.6, 0.65, 9.495], [6.475, 1.948, 11.186], [9.963, 10.041, 5.552], [0.976, 9.902, 5.032], [5.645, 8.907, 6.324], [2.952, 1.328, 8.224], [5.611, 0.57, 10.78], [5.498, 2.732, 12.236], [6.523, 6.463, 11.161], [3.769, 5.195, 10.821], [0.509, 1.114, 10.344], [5.549, 4.156, 13.079], [9.813, 6.999, 9.793], [2.338, 2.895, 5.803], [0.967, 10.169, 11.086], [3.7, 6.449, 9.758], [6.115, 7.934, 11.512], [3.351, 7.867, 7.398], [0.69, 3.065, 5.67], [9.98, 10.101, 7.174], [4.397, 5.188, 5.913], [4.852, 10.2, 9.647], [5.884, 9.17, 8.928], [3.659, 3.721, 10.382], [5.934, 4.643, 5.71], [2.359, 10.478, 5.647], [3.961, 5.355, 7.482], [3.424, 9.337, 5.225], [2.252, 0.192, 7.279], [2.692, 1.472, 5.053], [4.458, 0.77, 8.488], [8.807, 7.499, 6.372], [10.143, 7.243, 7.235], [4.354, 6.725, 5.298], [1.22, 8.61, 8.992], [8.914, 4.492, 10.005], [6.777, 2.948, 9.902], [9.003, 0.622, 7.955], [7.481, 0.161, 7.526], [2.7, 5.509, 12.028], [3.452, 4.519, 24.101], [4.602, 2.768, 24.526], [7.594, 8.168, 20.317], [4.857, 2.776, 18.992], [5.772, 8.085, 16.9], [9.806, 9.592, 18.22], [9.852, 2.778, 24.53], [0.492, 6.362, 16.63], [4.577, 9.733, 17.33], [0.946, 2.781, 20.843], [2.16, 2.776, 24.477], [8.731, 4.509, 16.382], [4.922, 4.519, 22.712], [9.062, 5.039, 19.11], [9.071, 7.754, 19.038], [4.921, 8.021, 22.709], [9.848, 9.777, 24.525], [4.832, 9.939, 19.297], [7.406, 9.775, 24.475], [7.448, 8.025, 22.518], [4.923, 1.022, 22.707], [8.631, 2.596, 20.088], [2.157, 9.773, 24.472], [9.269, 8.422, 16.491], [0.854, 6.24, 20.925], [2.201, 1.028, 22.517], [0.878, 9.766, 20.866], [2.199, 8.026, 22.513], [2.271, 6.431, 18.872], [4.599, 9.772, 24.522], [4.597, 6.27, 24.524], [4.488, 2.749, 17.08], [2.053, 7.442, 17.054], [0.787, 9.778, 22.999], [1.613, 1.04, 20.248], [7.45, 4.524, 22.52], [9.848, 6.274, 24.526], [1.099, 8.658, 18.406], [7.405, 6.278, 24.475], [3.442, 1.03, 19.405], [6.04, 2.772, 23.0], [7.429, 1.122, 20.454], [0.79, 2.778, 23.001], [6.966, 6.315, 20.779], [4.172, 6.94, 16.527], [7.452, 1.027, 22.519], [6.239, 9.774, 20.903], [7.409, 2.775, 24.477], [7.596, 4.38, 20.287], [3.45, 8.021, 24.098], [8.7, 8.024, 24.103], [9.118, 6.149, 17.462], [6.036, 6.271, 23.001], [8.703, 4.524, 24.104], [2.156, 6.276, 24.468], [3.455, 1.021, 24.101], [0.564, 0.758, 18.527], [1.6, 4.542, 19.831], [6.038, 9.773, 23.0], [-0.329, 8.026, 22.713], [3.44, 3.873, 19.805], [1.101, 3.733, 18.19], [6.119, 1.067, 18.924], [6.305, 4.212, 18.745], [8.704, 1.027, 24.104], [1.709, 7.943, 20.265], [-0.327, 1.03, 22.714], [2.201, 4.521, 22.515], [0.785, 6.275, 22.997], [8.591, -0.392, 19.748], [6.147, 2.785, 20.902], [-0.329, 4.526, 22.711], [2.643, 2.63, 12.5], [2.106, 9.028, 15.885], [6.197, 4.562, 16.294], [8.86, 0.333, 16.63], [7.935, 9.568, 11.952], [8.102, 6.333, 11.685], [1.307, 7.025, 13.781], [3.509, 8.712, 20.07], [7.18, 6.672, 16.852], [9.278, 2.676, 13.755], [6.185, 8.313, 18.847], [5.488, 1.133, 15.144], [2.167, 1.277, 14.393], [2.316, 4.221, 15.905], [1.029, 9.694, 13.979], [4.162, 7.509, 13.796], [9.075, 6.418, 14.326], [9.54, 2.74, 17.87], [4.604, 6.213, 19.878], [9.013, 9.702, 14.1], [2.578, 0.734, 16.811]]}, "run_times": ["melt and quench of 2 cells with the learned potential PET-MAD, 64 runs (165 atoms): 2,137 to 5,387 s each on 4 vCPUs (AMD EPYC, Intel Xeon).", "r²SCAN relaxation, 121 runs (165 atoms): 129 to 1,321 s each on 16 vCPUs (AMD EPYC, Intel Xeon).", "HSE06 single point, 4 runs (165 atoms): 450 to 978 s each on 16 vCPUs (AMD EPYC, Intel Xeon)."]}